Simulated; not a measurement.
{"step": "SiH2Br* → SiH2* + Br*", "face": "ZrSi₂(021)", "about": "Part of a network of reactions for the thermal atomic layer deposition of ZrSi2 on itself. The slab was cut from the crystal at rev-vdW-DF2's lattice (a = 3.698, b = 14.789, c = 3.674 Å), and is 8.9 Å thick, with its lowest 56% of atoms held and Si outermost. In rev-vdW-DF2 it had the lowest surface energy, by only 2.8%, of 36 endings of 9 low-index faces that aren't polar, each in its smallest cell, at chemical potentials midway between those of the film's equilibria with its two neighbouring solids. In rev-vdW-DF2's tests of this slab with Cl, CO and an adatom, a finer k-mesh than the energies' moved an energy of adsorption by up to 0.02 eV (1.3%), a wider cell (where the site was the same) by 0.03 eV (2.3%), and more held layers by 0.10 eV (7.1%), where the percentages are of those energies' mean size. By rev-vdW-DF2's static energies this ending would take up more Si even at the film's Si-poor limit, so a lone fragment here binds to a face that would probably be partly covered.", "method": "Plane-wave PAW DFT in our DFT code. rev-vdW-DF2 made the structures and vibrations, from starts that learned potentials proposed, and r²SCAN+rVV10, optB88-vdW and RPBE are single points on those structures. optB88-vdW is close kin to rev-vdW-DF2, so their agreement shows little, and RPBE has no dispersion, so it binds large fragments too weakly. A star marks what is adsorbed. Each fragment is alone in its cell on a clean face, where a film that grows is crowded and rough. Energies are electronic, with no zero-point energy unless they say so. The slab is Zr18Si36, with its lowest 30 atoms held, in a cell of 0.92 nm² by 25 Å, with a dipole correction. Its k-mesh is 2×2 shifted for structures and 3×3 for energies, which are extrapolated from a Gaussian smearing of 0.2 eV. Each energy had a search for lower electronic states. rev-vdW-DF2's also tested for a magnet, and the other methods have spin only where it found one. Wavenumbers are with the slab held still, so by the reduced mass the stretch of a bond to one of its atoms is too low, by up to about half where that atom is much the lighter. Reactants and products are each at their lowest found, and apart, from runs that aren't among those timed here. Atoms count as bonded within 1.22 times the sum of their covalent radii plus 0.1 Å, and hollows of different stacking aren't told apart.", "search": "The learned potential PET-MAD began 18 scans and 40 guesses with the bonds half made, and refined the lowest, which it also tried at 24 other places. Another learned potential climbed from 32 copies of the lowest tops. DFT tried 5 of the lowest paths, and a lower one may exist. Moves between sites and conformers are taken to be faster than the step. One calculator jumped between all these structures, which is the likely cause of any warning on its trajectory's energy.", "known_errors": ["Against 15 barriers of small molecules on Ru, Rh, Ir and NiAl, derived from measurements (three are those of functionals that match molecular beams, one of them RPBE), the mean absolute error was 0.41 eV (46% of the mean size) in rev-vdW-DF2, 0.50 (55%) in r²SCAN+rVV10, 0.35 (39%) in optB88-vdW and 0.16 (18%) in RPBE. On average rev-vdW-DF2 put the 7 from the gas 0.56 eV (77%) too low, the 5 splittings on the surface 0.29 eV (31%) too low and the 3 recombinations 0.28 eV (22%) too high. In rev-vdW-DF2, 29 differences between them of over 0.2 eV (0.87 on average) were 58% off, and 86% had the right sign. So rev-vdW-DF2 missed our pass mark (0.2 eV and 25%, with differences under 50% off and 85% right in sign). RPBE met it. Trends between faces are barely tested. No measured case had a halogen, a precursor or a large ligand, or was on Mo or a silicide.", "A random 162 steps were searched again on PET-MAD alone, about three times as hard and from another seed. In rev-vdW-DF2 its top was over 0.1 eV lower (about 14% of a typical barrier) in 24, and that much higher in 11. Only 10 of the lower ones were converged saddles that lead to the products, and those were at most 0.5 eV lower.", "As a test of the program alone, VASP made r²SCAN+rVV10 single points on the same structures for 1099 steps of smaller fragments without spin. Its barriers differed from our DFT code's by a mean 0.004 eV (0.6% of their mean size), and by at most 0.03."], "outcome": "The top is a saddle that was converged on DFT's forces, with a negative curvature along its mode. DFT relaxations from its two sides gave the structures before and after it. Those could stop at 0.05 eV/Å, so either may be a shelf and no true minimum.", "top_above_the_reactants_eV": {"rev-vdW-DF2": 0.38, "r²SCAN+rVV10": 0.46, "optB88-vdW": 0.47, "RPBE": 0.63, "range": "0.25 eV, 52% of their mean size (0.09 eV without RPBE)"}, "reaction_energy_eV": {"rev-vdW-DF2": -0.7, "r²SCAN+rVV10": -0.8, "optB88-vdW": -0.6, "RPBE": -0.5, "range": "0.30 eV, 46% of their mean size (0.20 eV without RPBE)", "signs": "agree"}, "rates": {"about": "By transition-state theory, at kT/h over the highest in free energy of the top and the two sides, with no tunnelling, diffusion or count of equivalent paths. Where two fragments meet, a constant is per site, and is to be multiplied by both coverages. The adsorbate's atoms vibrate harmonically on a rigid slab, with imaginary modes and those under 50 cm⁻¹ raised to that, which understates the entropy of what is loosely bound.", "°C": [200, 300, 400], "forward": {"rev-vdW-DF2_zero_point_change_to_the_top_eV": -0.05, "rev-vdW-DF2_prefactor_over_the_top_at_300_°C_per_s": "4.6e+12", "log10_rate_constant_per_s": {"rev-vdW-DF2": [9.1, 9.8, 10.2], "r²SCAN+rVV10": [8.3, 9.1, 9.6], "optB88-vdW": [8.1, 8.9, 9.5], "RPBE": [6.4, 7.5, 8.3], "range": [2.7, 2.3, 1.9], "range_without_RPBE": [1.0, 0.9, 0.7]}}, "backward": {"rev-vdW-DF2_zero_point_change_to_the_top_eV": -0.02, "rev-vdW-DF2_prefactor_over_the_top_at_300_°C_per_s": "1.0e+13", "log10_rate_constant_per_s": {"rev-vdW-DF2": [1.7, 3.7, 5.1], "r²SCAN+rVV10": [-0.2, 2.1, 3.8], "optB88-vdW": [1.8, 3.8, 5.2], "RPBE": [1.1, 3.2, 4.7], "range": [2.0, 1.7, 1.4], "range_without_RPBE": [2.0, 1.7, 1.4]}}}, "in_rev-vdW-DF2": {"apart": {"SiH2Br*": "Si to 1 Si and 1 Zr; H to 1 Zr", "Br*": "Br to 1 Si and 1 Zr", "SiH2*": "Si to 2 Si and 2 Zr; H to 1 Zr"}, "along_the_path": {"before": {"eV_against_the_top_on_the_structures_mesh": -0.42, "parting_Si1–Br4_Å": 2.24, "bonded": "Si to 1 Si and 1 Zr; H to 1 Zr"}, "top": {"eV_against_the_top_on_the_structures_mesh": 0.0, "parting_Si1–Br4_Å": 2.64, "bonded": "Si to 1 Si and 1 Zr; H to 1 Zr; Br to 1 Si and 1 Zr"}, "after": {"eV_against_the_top_on_the_structures_mesh": -0.23, "parting_Si1–Br4_Å": 3.25, "bonded": "Si to 1 Si and 1 Zr; H to 1 Zr; Br to 1 Si and 1 Zr"}}, "at_the_top": {"bonds_to_the_slab_Å": {"Si1–Si(s)": [2.28], "Si1–Zr(s)": [2.8], "H2–Zr(s)": [2.12], "Br4–Si(s)": [2.61], "Br4–Zr(s)": [2.95]}, "own_bonds_Å": {"Si1–H2": 1.57, "Si1–H3": 1.49, "Si1–Br4": 2.64}, "bader_charge_e": -0.68, "bader_charges_e": {"Si1": 1.11, "H2": -0.66, "H3": -0.61, "Br4": -0.53}, "work_function_eV": {"clean": 4.95, "with_it": 4.4}, "d_band_centre_of_the_bonded_atoms_when_clean_eV": 1.31, "largest_move_of_a_slab_atom_Å": 0.38, "wavenumbers_cm-1": "155i 64 81 99 154 311 352 511 582 1160 1659 2147", "structure_Å": "Si1 0.00 0.00 1.20; H2 -0.83 1.33 1.05; H3 0.31 0.03 2.66; Br4 -1.50 -2.15 1.44; Zr(s) -0.89 1.39 -1.07; Si(s) 1.47 -0.20 -0.53; Zr(s) -2.90 -1.66 -1.10; Si(s) -0.57 -3.25 -0.73"}}, "run_times": ["a search for a fragment's poses with the learned potential PET-MAD (58 atoms): 68 s on 16 vCPUs (AMD EPYC).", "a search for a step's saddles with the learned potential PET-MAD (58 atoms): 1,249 s on 16 vCPUs (Intel Xeon).", "rev-vdW-DF2 search for a saddle and its ends in our DFT code, with the learned potential PET-MAD choosing the steps, 2 runs (58 atoms): 434 to 530 s each on 16 vCPUs (AMD EPYC).", "rev-vdW-DF2 relaxation of a slab in our DFT code (54 atoms): 18 s on 16 vCPUs (AMD EPYC).", "rev-vdW-DF2 single point on a slab in our DFT code, with a search for lower electronic states, 3 runs (54 to 58 atoms): 11 to 114 s each on 16 vCPUs (AMD EPYC).", "r²SCAN+rVV10 single point on a slab in our DFT code, with a search for lower electronic states, 2 runs (54 to 58 atoms): 105 to 162 s each on 16 vCPUs (Intel Xeon).", "optB88-vdW single point on a slab in our DFT code, with a search for lower electronic states, 2 runs (54 to 58 atoms): 49 to 50 s each on 16 vCPUs (Intel Xeon).", "RPBE single point on a slab in our DFT code, with a search for lower electronic states, 2 runs (54 to 58 atoms): 16 to 26 s each on 16 vCPUs (AMD EPYC).", "searches for saddles and their ends with a learned potential, and not DFT (58 atoms): 22 s on one shared H100.", "rev-vdW-DF2 force constants of an adsorbate by finite differences in our DFT code (58 atoms): 202 s on 16 vCPUs (AMD EPYC)."]}